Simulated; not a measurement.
{"formula": "LaYCu2O2S2", "space_group": "P4mm", "property": "elastic stiffness", "method": {"name": "r²SCAN, from the stresses under strains of about 1% with the atoms relaxed, at 0 K", "program": "dft", "known_error": "In our tests of r²SCAN on semiconductors and insulators without moments, the bulk modulus was typically 6% from the measured one (167 crystals), and the shear modulus 4%, mostly too high (57)."}, "notes": ["The constants are the independent ones, in Voigt's notation, with x along a and y in the plane of a and b.", "The first three moduli are a polycrystal's, as Hill's means of Reuss's and Voigt's bounds, and they give the sound speeds and the Debye temperature. The hydrostatic bulk modulus is a single crystal's, in the limit of zero pressure. The minimum conductivity is Cahill's estimate of what vibrations alone would carry in the same solid fully disordered, at high temperature, and isn't the crystal's.", "An elastically stable crystal can still have unstable vibrations.", "The remaining notes are on the crystal's structure and ground state.", "r²SCAN binds monovalent Cu in oxides too weakly against divalent Cu and the metal, by about 0.1 eV for each Cu atom in our test against measurement. So it makes Cu₂O unstable against CuO and Cu, though the real one is stable.", "r²SCAN puts Cu's and Ag's filled d levels too high, so such a compound's gap is typically 0.6 to 1.1 eV too narrow, and can close."], "values": {"bulk_modulus_GPa": 93.8, "shear_modulus_GPa": 36.3, "young_modulus_GPa": 96.5, "poisson_ratio": 0.33, "elastically_stable": true, "elastic_constants_GPa": {"C11": 192, "C12": 50.1, "C13": 63.0, "C33": 122, "C44": 21.5, "C66": 48.4}, "density_g_per_cm3": 5.84, "hydrostatic_bulk_modulus_GPa": 92.3, "bulk_modulus_bounds_GPa": [92.3, 95.3], "shear_modulus_bounds_GPa": [32.4, 40.2], "universal_anisotropy_index": 1.2, "bulk_over_shear_modulus": 2.58, "young_moduli_along_x_y_z_GPa": [157, 157, 89.4], "linear_compressibilities_along_x_y_z_per_TPa": [2.74, 2.74, 5.36], "longitudinal_sound_speed_km_per_s": 4.93, "transverse_sound_speed_km_per_s": 2.49, "mean_sound_speed_km_per_s": 2.79, "debye_temperature_K": 330, "minimum_lattice_thermal_conductivity_W_per_m_K": 0.87}, "structure": {"cell": {"a": 3.898, "c": 8.435}, "sites": [["La", "1a", 0, 0, 0], ["Y", "1b", 0.5, 0.5, 0.285], ["Cu", "2c", 0.5, 0, 0.6387], ["O", "2c", 0.5, 0, 0.1568], ["S", "1a", 0, 0, 0.4778], ["S", "1b", 0.5, 0.5, 0.8089]], "relaxed_in": "r²SCAN", "starting_structure": "a calculated one from the Open Quantum Materials Database"}, "ground_state": {"method": "r²SCAN", "program": "dft", "energy_above_hull_meV_per_atom": 29, "magnetic_order": "none"}, "run_times": {"this_property": ["r²SCAN relaxation in a fixed cell for the elastic constants, 2 runs (8 atoms, 144 k-points, 5 steps): 15 to 16 s each on 16 vCPUs (AMD EPYC).", "r²SCAN relaxation in a fixed cell for the elastic constants, 3 runs (8 atoms, 144 k-points): from 15 s (2 steps) to 27 s (4 steps) on 4 vCPUs (AMD EPYC), summing to 69 s.", "Together these used 13 vCPU-minutes."]}}